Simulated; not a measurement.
{"formula": "C5H11NNiO7S", "space_group": "P2_1", "property": "effective masses", "method": {"name": "r²SCAN+rVV10 without spin–orbit coupling or phonons, as the bare bands' conductivity masses, averaged over each edge's carriers at 300 K", "program": "The DFT code and BoltzTraP2 26.3.1", "known_error": "We have no test on magnets or on bands as narrow as its electrons' and holes', whose masses depend strongly on the functional, and whose real carriers often hop as small polarons."}, "notes": ["A carrier's mass is the harmonic mean over directions.", "The distance to the next band is the least at one k-point, among the states within 0.1 eV of the edge.", "The moments are held in their order, which a real crystal may have lost at 300 K. Another order, even of nearly the same energy, can halve or double a heavy mass.", "Values are capped at 50 mₑ. A heavier mass is only rough, and the interpolation's noise can make it far too light.", "Coordinates of k are in the reciprocal axes of the conventional cell.", "The remaining notes are on the crystal's structure and ground state.", "Without a U, the gap in r²SCAN+rVV10 of a compound with moments on an open d shell can be several times too narrow.", "r²SCAN+rVV10 can choose the wrong magnetic order, or give one to a crystal that really has none."], "caution": "Some of these results are doubtful; see the notes after them.", "structure": {"cell": {"a": 5.265, "b": 9.457, "c": 9.558, "beta": 103.23}, "sites": [["N", "2a", 0.1751, -0.0003, 0.2342], ["H", "2a", 0.0313, 0.9744, 0.0122], ["H", "2a", 0.1165, 0.6277, 0.3959], ["H", "2a", 0.2299, 0.3549, 0.229], ["H", "2a", 0.2714, 0.6632, 0.2765], ["H", "2a", 0.3207, 0.1592, 0.753], ["H", "2a", 0.3296, 0.95, 0.207], ["H", "2a", 0.3812, 0.9572, 0.617], ["H", "2a", 0.3848, 0.2403, 0.1259], ["H", "2a", 0.4729, 0.1249, 0.3576], ["H", "2a", 0.4815, 0.0447, 0.852], ["H", "2a", 0.4612, 0.3626, 0.4723], ["Ni", "2a", 0.0307, 0.8822, 0.3794], ["C", "2a", 0.0329, 0.5199, 0.8967], ["C", "2a", 0.1152, 0.173, 0.417], ["C", "2a", 0.2326, 0.2484, 0.1861], ["C", "2a", 0.2667, 0.1358, 0.3031], ["C", "2a", 0.2938, 0.4558, 0.8866], ["O", "2a", 0.0389, 0.5819, 0.5526], ["O", "2a", 0.1592, 0.2921, 0.4771], ["O", "2a", 0.1113, 0.6853, 0.3096], ["O", "2a", 0.3043, 0.3877, 0.7733], ["O", "2a", 0.3638, 0.8862, 0.5401], ["O", "2a", 0.4491, 0.0855, 0.7535], ["O", "2a", 0.4865, 0.4764, 0.9875], ["S", "2a", 0.0874, 0.7105, 0.9255]], "relaxed_in": "r²SCAN+rVV10", "starting_structure": "a measured one from the Crystallography Open Database"}, "values": {"electron_mass_mₑ": "over 50", "electron_masses_by_direction_mₑ": {"along b": "over 50", "along a": "over 50", "normal to the ab plane": "over 50"}, "electron_density_of_states_mass_mₑ": 21, "effective_density_of_conduction_states_at_300_K_per_cm3": 2.5e+21, "conduction_bottom_at": "zone-boundary point k = (0, 0.5, 0)", "distance_to_the_next_conduction_band_of_its_spin_eV": 0.03, "hole_mass_mₑ": 7.5, "hole_masses_by_direction_mₑ": {"at 13° from a": 5.9, "along b": 5.9, "at 13° from the normal to the ab plane": 16}, "hole_density_of_states_mass_mₑ": 6.2, "effective_density_of_valence_states_at_300_K_per_cm3": 3.9e+20, "valence_top_at": "zone-boundary point k = (0.5, 0, −0.5)", "distance_to_the_next_valence_band_of_its_spin_eV": 0.05}, "ground_state": {"method": "r²SCAN+rVV10", "program": "dft", "energy_above_hull_meV_per_atom": 122, "magnetic_order": "antiferromagnetic"}, "notes_on_the_results": {"notes": ["Electrons, whose edge lies at the zone-boundary point k = (0, 0.5, 0): 67 mₑ along b, 99 along a and 680 normal to the ab plane, with a harmonic mean of 110. Their density-of-states mass, with all bands and valleys, is 21.3 mₑ. At the edge's own wavevector, the next band of its spin lies 0.16 eV higher. Among the states within 0.1 eV of the edge, that vertical distance falls to about 0.03 eV.", "HSE06 puts the conduction bottom at zone-boundary point k = (0.5, 0, 0), so the electrons' masses may differ from these.", "HSE06 puts the valence top at zone-boundary point k = (0.5, 0, 0), so the holes' masses may differ from these.", "The remaining notes are on the crystal's structure and ground state.", "Learned potentials relaxed some other structures of this formula and put them higher, and DFT didn't calculate them, so one may still be lower."]}, "run_times": {"this_property": ["r²SCAN+rVV10 single point with band energies, 4 runs (52 atoms, 84 k-points, spin-polarised): from 1.9 min (bands at 64 k-points) to 4.7 min (bands at 320 k-points) on 16 vCPUs (AMD EPYC), summing to 14 min.", "BoltzTraP2, band interpolation and Boltzmann transport (52 atoms, 16 bands, 315 irreducible k-points): 5 s on 4 vCPUs (Intel Xeon).", "Together these used 3.8 vCPU-hours."]}}